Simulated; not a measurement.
{"formula": "K2CeI6", "space_group": "R-3", "property": "refractive index and optical absorption", "method": {"name": "r²SCAN+rVV10 by independent particles, moved to HSE06's gap, without excitons, local fields, phonons or spin–orbit coupling", "program": "dft", "known_error": "In our tests on 54 crystals with direct gaps over 1.2 eV, it missed the refractive index measured below the gap by 3% on average, while Abbe numbers were about a quarter too high, and absorption near the edge was often only half the measured."}, "notes": ["Local fields would lower the index and the absorption most for light polarised perpendicular to its layers. In our tests on four layered semiconductors, that index less the one within the layers was 0.2 to 0.6 too high, so a large birefringence may be half the real one, and a small one many times too small or of the wrong sign. If p, d or f levels of I form a band edge, spin–orbit coupling mixes them, which can brighten a weak or forbidden transition, though not one that parity forbids. r²SCAN+rVV10 misplaces the f levels of Ce, so the transitions from or to them are unreliable.", "The onsets share the error of HSE06's gap. In our three tests on gaps that end in an empty f level, HSE06 without spin–orbit coupling lay 0 to 1.1 eV above the measured optical gap.", "The remaining notes are on the crystal's structure and ground state.", "r²SCAN leaves the 4f electron of trivalent Ce at the Fermi level, which can make an insulator a metal. A partly filled 4f shell has several states in r²SCAN, and a calculation can end in one that is up to 0.1 eV per atom above the lowest.", "The gap of a halide in r²SCAN+rVV10 is typically 25 to 35% too narrow, by our tests.", "With spin–orbit coupling a gap in r²SCAN+rVV10 is usually too narrow, so it needn't be nearer the real one than the gap without."], "caution": "Some of these results are doubtful; see the notes after them.", "values": {"refractive_index_at_long_wavelengths": 2.07, "electronic_permittivity": 4.3, "refractive_index_at_589_nm": 2.46, "refractive_index_at_589_nm_by_polarisation": {"across c": 2.45, "along c": 2.48}, "birefringence_at_long_wavelengths": 0.013, "birefringence_at_589_nm": 0.029, "abbe_number": null, "onset_of_direct_absorption_at_1_per_μm_eV": 2.23, "onset_above_band_gap_eV": 0.26, "onset_of_direct_absorption_at_10_per_μm_eV": 2.3, "direct_absorption_at_589_nm_per_μm": 0.043, "efficiency_of_an_ideal_solar_cell_0.5_μm_thick_by_direct_absorption_percent": 15.8}, "structure": {"cell": {"a": 8.306, "c": 19.791}, "sites": [["K", "6c", 0, 0, 0.2847], ["Ce", "3a", 0, 0, 0], ["I", "18f", 0.0768, 0.3305, 0.0865]], "relaxed_in": "r²SCAN+rVV10", "starting_structure": "a calculated one, made by putting other elements into a structure from the Materials Project or the Crystallography Open Database and relaxing it with the learned potential PET-OMat"}, "ground_state": {"method": "r²SCAN+rVV10", "program": "dft", "energy_above_hull_meV_per_atom": 44, "magnetic_order": "none"}, "notes_on_the_results": {"notes": ["Every transition is moved up by 0.95 eV, which makes the least direct gap 2.06 eV, as in HSE06. The band gap in HSE06 is 1.96 eV, and without phonons nothing is absorbed between the two.", "The transition across r²SCAN+rVV10's least direct gap, at Γ, is forbidden or nearly so: its Kane energy 2|p|²/m is under 0.01 eV. The first transition at that point whose mean Kane energy is 1 eV or more lies 3.03 eV higher.", "Up to 9 eV, the mean ε₂, smoothed by 0.1 eV, has peaks of 4.2 at 2.6 eV, 3.5 at 5.4 eV and 5.9 at 8.5 eV.", "Light of 589 nm lies above the direct gap, so the index there is the real part of a complex one, which we haven't tested and which can change fast with the wavelength. The mean index rises by 0.1403 from 656 to 486 nm, for an Abbe number of 10.4, which doesn't count, since the crystal absorbs at or near those wavelengths.", "Sunlight (AM1.5G) offers 15.4 mA/cm² above the band gap of 1.96 eV, of which a film 500 nm thick on a mirror, with no reflection at its front, absorbs 10.4 by direct transitions. With only the radiative loss of a perfect absorber with that gap, a film's efficiency would be 15.8%.", "Spin–orbit coupling, which is left out, narrows the least direct gap by 0.18 eV, and may move the onsets by as much. The absorption at 589 nm could then be much stronger.", "The remaining notes are on the crystal's structure and ground state.", "The crystal's relaxation moved far from the starting structure.", "Another structure of this formula, one from Alexandria in space group P2_1/c, lies 23 meV per atom below the crystal.", "Its Ce comes out tetravalent, with no moment, which is doubtful in a compound without N, O, F or Cl: in our tests Ce was trivalent in all 30 such compounds that had a gap and a measured structure, though most of their formulas ask for that. So the real crystal, if it exists, may have moments on Ce, and then a narrower gap or none, whatever the method's usual error."]}, "run_times": {"this_property": ["HSE06 single point with band energies (9 atoms, 50 k-points, bands at 2 k-points): 4.5 min on 16 vCPUs (Intel Xeon).", "r²SCAN+rVV10 single point with independent-particle optics (9 atoms, 50 k-points, 144 bands, k·p interpolation between the k-points): 99 s on 4 vCPUs (Intel Xeon).", "r²SCAN+rVV10 single point with independent-particle optics (9 atoms, 50 k-points, 1 k-point for the optics, 29 empty bands): 59 s on 4 vCPUs (AMD EPYC).", "Together these used 83 vCPU-minutes."]}}